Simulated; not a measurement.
{"formula": "Ba2Zn2Sn3", "space_group": "Cmcm", "property": "orbital make-up of the electronic states", "method": {"name": "r²SCAN, with Löwdin's projections of the states", "program": "our DFT code", "known_error": "In our tests on 61 crystals, our DFT code and VASP agreed within 0.05 eV on a centre and 1 point on a share nine times in ten, but another choice of orbitals often changes a share by 10 to 60% of itself, and typically moves a centre by 0.1 eV, or by 0.3 for an early metal's d and 0.7 for a metal's p."}, "notes": ["Our DFT code projects the states on free atoms' orbitals, made orthogonal by Löwdin's method, and our own script averages over energy, so counts and shares are approximate.", "A shell's centre is the mean energy of the middle 80% of its filled states, over all its element's atoms, and its marks are the means around their 10% and 90% points. Its count includes its share of the bonds, so a formally empty shell has one too.", "In our tests against measurement (in arXiv:1505.05245 and arXiv:2007.11150), r²SCAN put the d states of Zn and Cd 1.6 to 3.2 eV too high.", "Energies are from the Fermi level, and states are counted down to −17 eV. A shell may have gaps between its marks, so its centre is a mean and needn't be a level. Weight in a distant band can pull a mark far out, and the centre too.", "Densities of states are of both spins, and are converged to about 5%, except beside narrow peaks and in dips. Those at the Fermi level are averaged over about 0.1 eV, so beside a steep edge they take in its tail.", "The rest of the states lies in shells that aren't named, such as most elements' outer s, or in no orbital, as between the atoms. Most metals' empty p shells aren't projected on, so their neighbours' counts and shares take in part of that weight.", "The empty d shell of Ba is projected on for the shares, and not for the counts.", "The d shell of Ba is wide enough to take in part of the neighbours' states, so its weight at the Fermi level can be too high.", "These states are calculated without spin–orbit coupling, which would split Ba 5p and Sn 5p."], "values": {"filled_shells": {"Ba 5p": {"electrons_per_atom": 6.0, "centre_eV": -13.85, "lower_mark_eV": -14.0, "upper_mark_eV": -13.4}, "Zn 3d": {"electrons_per_atom": 10.0, "centre_eV": -7.64, "lower_mark_eV": -8.0, "upper_mark_eV": -7.4}, "Sn 5s": {"electrons_per_atom": 1.6, "centre_eV": -7.36, "lower_mark_eV": -9.1, "upper_mark_eV": -3.7}, "Sn 5p": {"electrons_per_atom": 3.6, "centre_eV": -2.24, "lower_mark_eV": -6.1, "upper_mark_eV": -0.7}}, "states_at_the_fermi_level_per_eV_per_atom": 0.36, "mean_states_per_eV_per_atom_in_ranges_from_the_fermi_level": {"−1.5 to 0 eV": 0.49, "−0.3 to 0 eV": 0.38, "0 to 0.3 eV": 0.32, "0 to 1.5 eV": 0.44}, "shares_at_the_fermi_level_percent": {"Sn 5p": 43, "Ba 5d": 34, "Sn 5s": 4, "Zn 3d": 1, "the rest": 18}, "states_at_the_fermi_level_per_eV_per_atom_of_its_element": {"Ba 5d": 0.42, "Zn 3d": 0.007, "Sn 5s": 0.032, "Sn 5p": 0.36}}, "structure": {"cell": {"a": 5.286, "b": 20.846, "c": 7.468}, "sites": [["Ba", "4c", 0, 0.0472, 0.25], ["Ba", "4c", 0, 0.8376, 0.25], ["Zn", "8f", 0, 0.3122, 0.5724], ["Sn", "4c", 0, 0.223, 0.25], ["Sn", "8f", 0, 0.4343, 0.0612]], "relaxed_in": "r²SCAN", "starting_structure": "a guess, made by putting other elements into a known structure and scaling its cell"}, "ground_state": {"method": "r²SCAN", "program": "our DFT code", "energy_above_hull_meV_per_atom": 94, "magnetic_order": "none"}, "notes_on_the_results": {"notes": ["Within 1.5 eV of the Fermi level the density of states, per eV and atom and averaged over about 0.1 eV, is highest (0.87) at −1.40 eV. It stays above half of that from −1.93 to −1.02 eV, which reaches beyond those 1.5 eV. Within 1.5 eV of the Fermi level it is lowest (0.26) at −0.55 eV."]}, "run_times": {"this_property": ["Our DFT code, r²SCAN single point with density of states, 2 runs (14 atoms, 245 k-points, 1,521-point k-mesh for the density of states): 72 to 78 s each on 16 vCPUs (AMD EPYC).", "Of these, the runs added for the analysis of the shells (methods run: r²SCAN) used 19 vCPU-minutes.", "Of these, the runs added for the analysis of the Fermi level (methods run: r²SCAN) used 21 vCPU-minutes.", "A calculation may also rest on runs that weren't added for it."]}}